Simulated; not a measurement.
{"series": "A free film of polar orthorhombic (Pca2₁) Hf0.5Zr0.5O2 with (100) faces, 6 layers of cations thick, at its crystal's own lattice, with n × (HCl taken up) on each face of the cell", "what_changes": "the number n", "about": "These values are gathered from the members' own records, and the series may have further members that aren't given here. A pair of members is compared in the methods that have both. The methods disagree on it if two put it in opposite orders, each by more than any stated margin, and it's otherwise too close to tell if one is within that margin. Signs are counted likewise. A percentage is null where the mean size is within the margin. Agreement between methods doesn't show that they're right.", "quantities": [{"quantity": "the mean surface energy of its two faces, against free HCl at 0 K, in J/m²", "methods_and_checks": ["Single points, in VASP unless another code is named, on r²SCAN+rVV10 structures that the learned potential PET-MAD searched, at 0 K with static nuclei. One-shot HSE06 is HSE06's energy and levels on r²SCAN+rVV10's orbitals, without self-consistency. It hasn't been checked against measurements. A search with twice the effort, from another seed, found a lower form, by over 0.02 J/m², in 3 of 34 films with an ending or moved ions that keep their phase. The largest gain was 0.09 J/m², or 8% of their mean surface energy. The records give the forms so found, but a film with no such start may have missed as much."], "members": [{"member": "n = 1", "note": "The bare film that its change counts from is only metastable, 0.04 J/m² over one that has left the phase, in r²SCAN+rVV10.", "r²SCAN+rVV10": 0.774, "r²SCAN": 0.651, "PBEsol": 0.536, "LDA": 0.499, "one-shot HSE06": 0.6, "HSE06": 0.595}, {"member": "n = 2", "note": "The bare film that its change counts from is only metastable, 0.04 J/m² over one that has left the phase, in r²SCAN+rVV10.", "r²SCAN+rVV10": -0.038, "r²SCAN": -0.017, "PBEsol": -0.078, "LDA": -0.384, "one-shot HSE06": 0.039, "HSE06": 0.033}], "agreement": {"margin": 0.02, "all methods": {"on_each_member's_sign": {"agree": 1, "disagree": 1}, "on_each_pair's_order": {"agree": 1, "disagree": 0}}, "r²SCAN against r²SCAN+rVV10": {"on_each_member's_sign": {"agree": 1, "disagree": 0, "too_close_to_tell": 1}, "on_each_pair's_order": {"agree": 1, "disagree": 0}, "mean_difference": -0.051, "mean_absolute_difference_as_percent_of_the_mean_size": 17.7, "mean_absolute_difference_in_changes_between_members_as_percent_of_their_mean_size": 17.7}, "PBEsol against r²SCAN+rVV10": {"on_each_member's_sign": {"agree": 2, "disagree": 0}, "on_each_pair's_order": {"agree": 1, "disagree": 0}, "mean_difference": -0.139, "mean_absolute_difference_as_percent_of_the_mean_size": 34.2, "mean_absolute_difference_in_changes_between_members_as_percent_of_their_mean_size": 24.4}, "LDA against r²SCAN+rVV10": {"on_each_member's_sign": {"agree": 2, "disagree": 0}, "on_each_pair's_order": {"agree": 1, "disagree": 0}, "mean_difference": -0.31, "mean_absolute_difference_as_percent_of_the_mean_size": 76.5, "mean_absolute_difference_in_changes_between_members_as_percent_of_their_mean_size": 8.7}, "one-shot HSE06 against r²SCAN+rVV10": {"on_each_member's_sign": {"agree": 1, "disagree": 1}, "on_each_pair's_order": {"agree": 1, "disagree": 0}, "mean_difference": -0.0485, "mean_absolute_difference_as_percent_of_the_mean_size": 30.9, "mean_absolute_difference_in_changes_between_members_as_percent_of_their_mean_size": 30.9}, "HSE06 against r²SCAN+rVV10": {"on_each_member's_sign": {"agree": 1, "disagree": 1}, "on_each_pair's_order": {"agree": 1, "disagree": 0}, "mean_difference": -0.054, "mean_absolute_difference_as_percent_of_the_mean_size": 30.8, "mean_absolute_difference_in_changes_between_members_as_percent_of_their_mean_size": 30.8}}}, {"quantity": "the film's energy over the compound's usual crystal, against free HCl at 0 K, in meV per cation", "methods_and_checks": ["Single points, in VASP unless another code is named, on r²SCAN+rVV10 structures that the learned potential PET-MAD searched, at 0 K with static nuclei. One-shot HSE06 is HSE06's energy and levels on r²SCAN+rVV10's orbitals, without self-consistency. It hasn't been checked against measurements. A search with twice the effort, from another seed, found a lower form, by over 0.02 J/m², in 3 of 34 films with an ending or moved ions that keep their phase. The largest gain was 0.09 J/m², or 8% of their mean surface energy. The records give the forms so found, but a film with no such start may have missed as much."], "members": [{"member": "n = 1", "note": "The bare film that its change counts from is only metastable, 0.04 J/m² over one that has left the phase, in r²SCAN+rVV10.", "r²SCAN+rVV10": 244.1, "r²SCAN": 227.4, "PBEsol": 197.4, "LDA": 175.7, "one-shot HSE06": 225.2, "HSE06": 224.4}, {"member": "n = 2", "note": "The bare film that its change counts from is only metastable, 0.04 J/m² over one that has left the phase, in r²SCAN+rVV10.", "r²SCAN+rVV10": 28.5, "r²SCAN": 50.2, "PBEsol": 34.4, "LDA": -58.4, "one-shot HSE06": 76.5, "HSE06": 75.3}], "agreement": {"margin": 3.0, "all methods": {"on_each_member's_sign": {"agree": 1, "disagree": 1}, "on_each_pair's_order": {"agree": 1, "disagree": 0}}, "r²SCAN against r²SCAN+rVV10": {"on_each_member's_sign": {"agree": 2, "disagree": 0}, "on_each_pair's_order": {"agree": 1, "disagree": 0}, "mean_difference": 2.5, "mean_absolute_difference_as_percent_of_the_mean_size": 14.1, "mean_absolute_difference_in_changes_between_members_as_percent_of_their_mean_size": 17.8}, "PBEsol against r²SCAN+rVV10": {"on_each_member's_sign": {"agree": 2, "disagree": 0}, "on_each_pair's_order": {"agree": 1, "disagree": 0}, "mean_difference": -20.4, "mean_absolute_difference_as_percent_of_the_mean_size": 19.3, "mean_absolute_difference_in_changes_between_members_as_percent_of_their_mean_size": 24.4}, "LDA against r²SCAN+rVV10": {"on_each_member's_sign": {"agree": 1, "disagree": 1}, "on_each_pair's_order": {"agree": 1, "disagree": 0}, "mean_difference": -77.7, "mean_absolute_difference_as_percent_of_the_mean_size": 57.0, "mean_absolute_difference_in_changes_between_members_as_percent_of_their_mean_size": 8.6}, "one-shot HSE06 against r²SCAN+rVV10": {"on_each_member's_sign": {"agree": 2, "disagree": 0}, "on_each_pair's_order": {"agree": 1, "disagree": 0}, "mean_difference": 14.5, "mean_absolute_difference_as_percent_of_the_mean_size": 24.5, "mean_absolute_difference_in_changes_between_members_as_percent_of_their_mean_size": 31.0}, "HSE06 against r²SCAN+rVV10": {"on_each_member's_sign": {"agree": 2, "disagree": 0}, "on_each_pair's_order": {"agree": 1, "disagree": 0}, "mean_difference": 13.6, "mean_absolute_difference_as_percent_of_the_mean_size": 24.4, "mean_absolute_difference_in_changes_between_members_as_percent_of_their_mean_size": 30.8}}}, {"quantity": "the film's gap, in eV", "methods_and_checks": ["Single points, in VASP unless another code is named, on r²SCAN+rVV10 structures that the learned potential PET-MAD searched, at 0 K with static nuclei. One-shot HSE06 is HSE06's energy and levels on r²SCAN+rVV10's orbitals, without self-consistency. The crystals' ionisation energies in HSE06, one-shot or self-consistent, against 9 from photoemission on oxides and GaN: 7% off on average (our mark is 10%), and 3 are too large in size; the changes between them are 71% off (mark 50%), and 24 of 27 go the right way. This missed our marks. A search with twice the effort, from another seed, found a lower form, by over 0.02 J/m², in 3 of 34 films with an ending or moved ions that keep their phase. The largest gain was 0.09 J/m², or 8% of their mean surface energy. The records give the forms so found, but a film with no such start may have missed as much. With hydrogen on the faces, the levels depend on which of several nearly tied arrangements is lowest. In 33 of our first 94 watered films with several forms, those within 0.1 eV of each other differed by over 0.5 eV in the vacuum's step, and by up to 1.9 eV, or 30% of an ionisation energy. One-shot gaps are wider than self-consistent ones by 10% in TiO2, 32% in CeO2, and within 5% of them in our other compounds that had both."], "members": [{"member": "n = 1", "note": "The bare film that its change counts from is only metastable, 0.04 J/m² over one that has left the phase, in r²SCAN+rVV10.", "r²SCAN+rVV10": 3.77, "one-shot HSE06": 4.92, "HSE06": 4.79}, {"member": "n = 2", "note": "The bare film that its change counts from is only metastable, 0.04 J/m² over one that has left the phase, in r²SCAN+rVV10.", "r²SCAN+rVV10": 3.53, "one-shot HSE06": 4.66, "HSE06": 4.53}], "agreement": {"margin": 0.05, "all methods": {"on_each_member's_sign": {"agree": 2, "disagree": 0}, "on_each_pair's_order": {"agree": 1, "disagree": 0}}, "one-shot HSE06 against r²SCAN+rVV10": {"on_each_member's_sign": {"agree": 2, "disagree": 0}, "on_each_pair's_order": {"agree": 1, "disagree": 0}, "mean_difference": 1.14, "mean_absolute_difference_as_percent_of_the_mean_size": 31.2, "mean_absolute_difference_in_changes_between_members_as_percent_of_their_mean_size": 8.3}, "HSE06 against r²SCAN+rVV10": {"on_each_member's_sign": {"agree": 2, "disagree": 0}, "on_each_pair's_order": {"agree": 1, "disagree": 0}, "mean_difference": 1.01, "mean_absolute_difference_as_percent_of_the_mean_size": 27.7, "mean_absolute_difference_in_changes_between_members_as_percent_of_their_mean_size": 8.3}}}, {"quantity": "the crystal's ionisation energy through the film's faces, as their mean, in eV", "methods_and_checks": ["Single points, in VASP unless another code is named, on r²SCAN+rVV10 structures that the learned potential PET-MAD searched, at 0 K with static nuclei. One-shot HSE06 is HSE06's energy and levels on r²SCAN+rVV10's orbitals, without self-consistency. The crystals' ionisation energies in HSE06, one-shot or self-consistent, against 9 from photoemission on oxides and GaN: 7% off on average (our mark is 10%), and 3 are too large in size; the changes between them are 71% off (mark 50%), and 24 of 27 go the right way. This missed our marks. A search with twice the effort, from another seed, found a lower form, by over 0.02 J/m², in 3 of 34 films with an ending or moved ions that keep their phase. The largest gain was 0.09 J/m², or 8% of their mean surface energy. The records give the forms so found, but a film with no such start may have missed as much. With hydrogen on the faces, the levels depend on which of several nearly tied arrangements is lowest. In 33 of our first 94 watered films with several forms, those within 0.1 eV of each other differed by over 0.5 eV in the vacuum's step, and by up to 1.9 eV, or 30% of an ionisation energy. One-shot gaps are wider than self-consistent ones by 10% in TiO2, 32% in CeO2, and within 5% of them in our other compounds that had both."], "members": [{"member": "n = 1", "note": "The bare film that its change counts from is only metastable, 0.04 J/m² over one that has left the phase, in r²SCAN+rVV10.", "r²SCAN+rVV10": 8.45, "one-shot HSE06": 9.2, "HSE06": 9.2}, {"member": "n = 2", "note": "The bare film that its change counts from is only metastable, 0.04 J/m² over one that has left the phase, in r²SCAN+rVV10.", "r²SCAN+rVV10": 8.81, "one-shot HSE06": 9.56, "HSE06": 9.57}], "agreement": {"margin": 0.05, "all methods": {"on_each_member's_sign": {"agree": 2, "disagree": 0}, "on_each_pair's_order": {"agree": 1, "disagree": 0}}, "one-shot HSE06 against r²SCAN+rVV10": {"on_each_member's_sign": {"agree": 2, "disagree": 0}, "on_each_pair's_order": {"agree": 1, "disagree": 0}, "mean_difference": 0.75, "mean_absolute_difference_as_percent_of_the_mean_size": 8.7, "mean_absolute_difference_in_changes_between_members_as_percent_of_their_mean_size": 0.0}, "HSE06 against r²SCAN+rVV10": {"on_each_member's_sign": {"agree": 2, "disagree": 0}, "on_each_pair's_order": {"agree": 1, "disagree": 0}, "mean_difference": 0.755, "mean_absolute_difference_as_percent_of_the_mean_size": 8.7, "mean_absolute_difference_in_changes_between_members_as_percent_of_their_mean_size": 2.8}}}, {"quantity": "the energy of the change from the bare film, against free HCl at 0 K, in eV for each (HCl taken up)", "methods_and_checks": ["Single points, in VASP unless another code is named, on r²SCAN+rVV10 structures that the learned potential PET-MAD searched, at 0 K with static nuclei. One-shot HSE06 is HSE06's energy and levels on r²SCAN+rVV10's orbitals, without self-consistency. It hasn't been checked against measurements. A search with twice the effort, from another seed, found a lower form, by over 0.02 J/m², in 3 of 34 films with an ending or moved ions that keep their phase. The largest gain was 0.09 J/m², or 8% of their mean surface energy. The records give the forms so found, but a film with no such start may have missed as much."], "members": [{"member": "n = 1", "note": "The bare film that its change counts from is only metastable, 0.04 J/m² over one that has left the phase, in r²SCAN+rVV10.", "r²SCAN+rVV10": -1.75, "r²SCAN": -1.513, "PBEsol": -1.604, "LDA": -2.106, "one-shot HSE06": -1.356, "HSE06": -1.359}, {"member": "n = 2", "note": "The bare film that its change counts from is only metastable, 0.04 J/m² over one that has left the phase, in r²SCAN+rVV10.", "r²SCAN+rVV10": -1.522, "r²SCAN": -1.288, "PBEsol": -1.291, "LDA": -1.755, "one-shot HSE06": -1.124, "HSE06": -1.126}], "agreement": {"margin": 0.03, "all methods": {"on_each_member's_sign": {"agree": 2, "disagree": 0}, "on_each_pair's_order": {"agree": 1, "disagree": 0}}, "r²SCAN against r²SCAN+rVV10": {"on_each_member's_sign": {"agree": 2, "disagree": 0}, "on_each_pair's_order": {"agree": 1, "disagree": 0}, "mean_difference": 0.236, "mean_absolute_difference_as_percent_of_the_mean_size": 14.4, "mean_absolute_difference_in_changes_between_members_as_percent_of_their_mean_size": 1.3}, "PBEsol against r²SCAN+rVV10": {"on_each_member's_sign": {"agree": 2, "disagree": 0}, "on_each_pair's_order": {"agree": 1, "disagree": 0}, "mean_difference": 0.189, "mean_absolute_difference_as_percent_of_the_mean_size": 11.5, "mean_absolute_difference_in_changes_between_members_as_percent_of_their_mean_size": 37.3}, "LDA against r²SCAN+rVV10": {"on_each_member's_sign": {"agree": 2, "disagree": 0}, "on_each_pair's_order": {"agree": 1, "disagree": 0}, "mean_difference": -0.294, "mean_absolute_difference_as_percent_of_the_mean_size": 18.0, "mean_absolute_difference_in_changes_between_members_as_percent_of_their_mean_size": 53.9}, "one-shot HSE06 against r²SCAN+rVV10": {"on_each_member's_sign": {"agree": 2, "disagree": 0}, "on_each_pair's_order": {"agree": 1, "disagree": 0}, "mean_difference": 0.396, "mean_absolute_difference_as_percent_of_the_mean_size": 24.2, "mean_absolute_difference_in_changes_between_members_as_percent_of_their_mean_size": 1.8}, "HSE06 against r²SCAN+rVV10": {"on_each_member's_sign": {"agree": 2, "disagree": 0}, "on_each_pair's_order": {"agree": 1, "disagree": 0}, "mean_difference": 0.394, "mean_absolute_difference_as_percent_of_the_mean_size": 24.1, "mean_absolute_difference_in_changes_between_members_as_percent_of_their_mean_size": 2.2}}}, {"quantity": "the mean surface stress, in N/m", "methods_and_checks": ["Single points, in VASP unless another code is named, on r²SCAN+rVV10 structures that the learned potential PET-MAD searched, at 0 K with static nuclei. One-shot HSE06 is HSE06's energy and levels on r²SCAN+rVV10's orbitals, without self-consistency. It hasn't been checked against measurements. A search with twice the effort, from another seed, found a lower form, by over 0.02 J/m², in 3 of 34 films with an ending or moved ions that keep their phase. The largest gain was 0.09 J/m², or 8% of their mean surface energy. The records give the forms so found, but a film with no such start may have missed as much."], "members": [{"member": "n = 1", "note": "The bare film that its change counts from is only metastable, 0.04 J/m² over one that has left the phase, in r²SCAN+rVV10.", "r²SCAN+rVV10": -2.06}, {"member": "n = 2", "note": "The bare film that its change counts from is only metastable, 0.04 J/m² over one that has left the phase, in r²SCAN+rVV10.", "r²SCAN+rVV10": -4.8}]}, {"quantity": "the vacuum's level beside the polarisation's negative face, over that beside its positive one, in eV", "methods_and_checks": ["Single points, in VASP unless another code is named, on r²SCAN+rVV10 structures that the learned potential PET-MAD searched, at 0 K with static nuclei. One-shot HSE06 is HSE06's energy and levels on r²SCAN+rVV10's orbitals, without self-consistency. It hasn't been checked against measurements. A search with twice the effort, from another seed, found a lower form, by over 0.02 J/m², in 3 of 34 films with an ending or moved ions that keep their phase. The largest gain was 0.09 J/m², or 8% of their mean surface energy. The records give the forms so found, but a film with no such start may have missed as much. With hydrogen on the faces, the levels depend on which of several nearly tied arrangements is lowest. In 33 of our first 94 watered films with several forms, those within 0.1 eV of each other differed by over 0.5 eV in the vacuum's step, and by up to 1.9 eV, or 30% of an ionisation energy."], "members": [{"member": "n = 1", "note": "The bare film that its change counts from is only metastable, 0.04 J/m² over one that has left the phase, in r²SCAN+rVV10.", "r²SCAN+rVV10": 0.22, "r²SCAN": 0.22, "PBEsol": 0.2, "LDA": 0.19}, {"member": "n = 2", "note": "The bare film that its change counts from is only metastable, 0.04 J/m² over one that has left the phase, in r²SCAN+rVV10.", "r²SCAN+rVV10": 0.24, "r²SCAN": 0.24, "PBEsol": 0.22, "LDA": 0.22}], "agreement": {"margin": 0.05, "all methods": {"on_each_member's_sign": {"agree": 2, "disagree": 0}, "on_each_pair's_order": {"agree": 0, "disagree": 0, "too_close_to_tell": 1}}, "r²SCAN against r²SCAN+rVV10": {"on_each_member's_sign": {"agree": 2, "disagree": 0}, "on_each_pair's_order": {"agree": 0, "disagree": 0, "too_close_to_tell": 1}, "mean_difference": 0.0, "mean_absolute_difference_as_percent_of_the_mean_size": 0.0, "mean_absolute_difference_in_changes_between_members_as_percent_of_their_mean_size": null}, "PBEsol against r²SCAN+rVV10": {"on_each_member's_sign": {"agree": 2, "disagree": 0}, "on_each_pair's_order": {"agree": 0, "disagree": 0, "too_close_to_tell": 1}, "mean_difference": -0.02, "mean_absolute_difference_as_percent_of_the_mean_size": 8.7, "mean_absolute_difference_in_changes_between_members_as_percent_of_their_mean_size": null}, "LDA against r²SCAN+rVV10": {"on_each_member's_sign": {"agree": 2, "disagree": 0}, "on_each_pair's_order": {"agree": 0, "disagree": 0, "too_close_to_tell": 1}, "mean_difference": -0.025, "mean_absolute_difference_as_percent_of_the_mean_size": 10.9, "mean_absolute_difference_in_changes_between_members_as_percent_of_their_mean_size": null}}}, {"quantity": "the polar shift in the film's middle, as a percentage of the crystal's", "methods_and_checks": ["Single points, in VASP unless another code is named, on r²SCAN+rVV10 structures that the learned potential PET-MAD searched, at 0 K with static nuclei. One-shot HSE06 is HSE06's energy and levels on r²SCAN+rVV10's orbitals, without self-consistency. It hasn't been checked against measurements. A search with twice the effort, from another seed, found a lower form, by over 0.02 J/m², in 3 of 34 films with an ending or moved ions that keep their phase. The largest gain was 0.09 J/m², or 8% of their mean surface energy. The records give the forms so found, but a film with no such start may have missed as much. With hydrogen on the faces, the levels depend on which of several nearly tied arrangements is lowest. In 33 of our first 94 watered films with several forms, those within 0.1 eV of each other differed by over 0.5 eV in the vacuum's step, and by up to 1.9 eV, or 30% of an ionisation energy."], "members": [{"member": "n = 1", "note": "The bare film that its change counts from is only metastable, 0.04 J/m² over one that has left the phase, in r²SCAN+rVV10.", "r²SCAN+rVV10": 95.0}, {"member": "n = 2", "note": "The bare film that its change counts from is only metastable, 0.04 J/m² over one that has left the phase, in r²SCAN+rVV10.", "r²SCAN+rVV10": 95.0}]}]}